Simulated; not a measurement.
{"material": "amorphous Ge₂₈As₁₅Se₅₇", "family": "infrared chalcogenide glasses", "design": {"base": "Se", "second": "As", "second_percent": 15, "third": "Ge", "third_percent": 28, "fourth": null, "fourth_percent": 0}, "nominal_atomic_percent": {"As": 15.0, "Ge": 28.0, "Se": 57.0}, "method": "One cell of this glass, which learned potentials quenched from the melt and DFT then relaxed. One cell's values scatter about the glass's. The melts were cooled under a load, which was chosen to bring six trial glasses near their measured densities. So fast a quench leaves more disorder than a real glass has, and the composition may really crystallise or unmix. VASP then calculated the cells in r²SCAN+rVV10 at one k-point, without spin. A cell counts as relaxed if no force is over 0.15 eV/Å. A learned potential proposes how the ions follow a strain or a field, and directions in which it slides are pinned. That can leave one cell's modulus a fifth too high. The moduli are Voigt's averages, an upper bound. Neighbours are counted within 0.4 Å of the sum of their covalent radii but not across four-membered rings, and their means are over the atoms. The mean bond length averages each kind of bond's median. The formation energy is from the elements' crystals and molecules, whose runs had their own cutoff and k-meshes, with no correction. The electrons' responses are plain r²SCAN's. The spectrum is of independent electrons on a finer mesh, with the empty bands raised by HSE06's shift. Tauc's line is fitted where α is 100,000 to 400,000 per cm. The index is at 1550 nm, from that spectrum alone. The index leaves out the defects' absorption, below the Tauc gap or under 0.25 eV in r²SCAN. A nearly gapless cell's index can be a fifth from the others'.", "check_against_measurements": {"summary": "Against measurements on chalcogenide films and glasses, this method's mean error, and its root-mean-square error in a change, were: density 3% low and 4% (32 cases, and 1 with no value); Young's modulus 14% low and 20% (32 cases); index 7% high and 11% (18 cases); dielectric constant κ 4% high and 24% (8 cases, and 2 with no value); Tauc gap 22% low and 29% (27 cases). Over amorphous materials of all sorts, they were 1% high and 2% for 50 bond lengths, and 1% high and 13% for 53 coordination numbers. Between like materials the Tauc gap did no better than predicting no change. There were too few cases to judge dielectric constant κ. No formation energy or thermal conductivity was compared.", "properties": {"density": {"bar": "met", "least_change_taken_as_resolved": "10%"}, "Young's modulus": {"bar": "missed, with an error in a change of 20%, against a bar of 13% and 44% for predicting no change", "least_change_taken_as_resolved": "22%"}, "refractive index": {"bar": "missed, with an error in a change of 11%, against a bar of 3.5% and 22% for predicting no change", "least_change_taken_as_resolved": "13%"}, "mean bond length": {"bar": "missed, with an error in a change of 2.7% among films, against a bar of 2% and 22% for predicting no change", "least_change_taken_as_resolved": "4%"}, "mean coordination number": {"bar": "missed, with an error in a change of 13% (15% among films), against a bar of 10% and 69% for predicting no change", "least_change_taken_as_resolved": "17%"}}, "failed": {"Tauc gap, between like materials": "an error in a change of 29%, against a bar of 9% and 24% for predicting no change"}}, "atoms_in_the_cell": {"As": 14, "Ge": 27, "Se": 55}, "density_g_per_cm3": 4.292, "youngs_modulus_gpa": 19.211, "mean_coordination": 2.708, "mean_bond_length_angstrom": 2.401, "formation_energy_ev_per_atom": -0.149, "bulk_modulus_gpa": 15.114, "shear_modulus_gpa": 7.457, "failures": [], "structure_from_the_learned_potential": {"cubic_cell_side_angstrom": 14.215, "positions_angstrom": {"As": [[11.1, 9.85, 8.591], [2.21, 5.41, 3.883], [2.49, 4.957, 9.021], [7.246, 14.088, 6.39], [6.059, 10.515, 12.014], [12.677, 10.77, 6.759], [9.12, 9.09, 0.414], [10.412, 2.424, 3.255], [5.806, 0.667, 4.509], [0.004, 0.046, 11.603], [10.979, 4.082, 1.5], [3.627, 6.204, 0.558], [6.671, 3.008, 4.397], [1.806, 13.91, 9.93]], "Ge": [[7.666, 6.801, 12.58], [0.326, 9.268, 7.426], [6.507, 3.816, 0.553], [1.753, 13.253, 2.942], [7.113, 8.106, 5.782], [11.819, 2.914, 6.599], [12.459, 9.461, 11.983], [13.985, 7.099, 9.619], [5.326, 13.328, 7.832], [5.445, 13.019, 1.549], [11.511, 9.364, 0.045], [3.355, 10.404, 0.726], [6.402, 11.174, 0.157], [11.059, 10.256, 3.356], [1.746, 12.319, 6.603], [13.879, 2.454, 2.749], [5.339, 7.63, 13.578], [8.883, 10.599, 6.04], [2.194, 0.404, 0.216], [11.115, 1.604, 11.422], [9.96, 2.715, 13.944], [0.555, 8.09, 0.178], [4.885, 4.723, 11.111], [4.839, 12.183, 10.665], [5.035, 5.924, 5.845], [9.661, 1.616, 8.299], [0.36, 3.982, 4.57]], "Se": [[9.252, 11.382, 8.238], [14.13, 6.165, 3.777], [12.539, 9.208, 4.907], [11.08, 0.619, 13.568], [7.218, 13.94, 2.815], [6.076, 7.071, 7.636], [1.658, 6.22, 13.406], [12.604, 7.43, 0.888], [10.025, 12.029, 4.529], [1.957, 8.8, 1.956], [3.862, 12.113, 3.172], [9.425, 0.414, 10.296], [14.189, 3.155, 6.743], [7.477, 2.007, 7.452], [5.631, 0.101, 10.012], [12.125, 11.202, 1.453], [1.137, 9.046, 9.652], [1.332, 1.753, 12.75], [4.53, 0.306, 14.137], [7.824, 5.731, 0.656], [12.235, 0.845, 3.259], [9.468, 8.267, 6.016], [12.065, 7.326, 11.025], [11.09, 0.662, 6.658], [0.303, 13.014, 4.756], [0.322, 12.66, 8.464], [0.48, 4.964, 10.36], [2.6, 12.25, 11.454], [5.035, 11.089, 8.553], [7.183, 4.833, 11.085], [13.647, 7.017, 7.27], [4.039, 9.258, 12.284], [9.448, 8.584, 2.726], [6.605, 10.405, 5.387], [0.921, 12.684, 0.777], [3.684, 3.047, 9.941], [6.377, 6.672, 4.037], [5.203, 3.399, 2.482], [4.844, 3.556, 5.882], [13.224, 3.552, 0.775], [10.549, 3.842, 11.941], [4.354, 4.166, 13.52], [2.257, 10.035, 6.161], [10.963, 4.179, 4.802], [2.788, 6.63, 5.865], [3.354, 14.053, 6.638], [7.686, 1.944, 13.962], [8.733, 11.468, 0.339], [1.967, 1.494, 2.461], [0.488, 9.803, 12.752], [3.769, 6.613, 10.261], [10.738, 3.733, 8.554], [13.144, 1.623, 10.208], [5.665, 9.187, 1.321], [11.872, 11.2, 10.461]]}}, "structure_relaxed_by_dft": {"cubic_cell_side_angstrom": 14.169, "positions_angstrom": {"As": [[11.061, 9.913, 8.621], [2.251, 5.387, 4.03], [2.214, 4.785, 8.984], [7.216, 14.056, 6.334], [6.203, 10.501, 11.804], [12.698, 10.732, 6.761], [9.155, 9.057, 0.384], [10.386, 2.3, 3.361], [5.792, 0.662, 4.419], [0.033, 14.149, 11.648], [10.643, 4.06, 1.591], [3.547, 6.2, 0.497], [6.7, 3.008, 4.303], [1.805, 13.787, 9.939]], "Ge": [[7.542, 6.643, 12.349], [0.352, 9.18, 7.403], [6.398, 3.754, 0.444], [2.304, 13.529, 3.299], [7.147, 8.235, 5.835], [11.782, 2.885, 6.655], [12.491, 9.48, 11.976], [13.849, 7.022, 9.618], [5.292, 13.281, 7.731], [5.365, 12.8, 1.55], [11.54, 9.394, 0.064], [3.298, 10.332, 0.763], [6.382, 11.105, 0.019], [11.086, 10.273, 3.332], [1.662, 12.254, 6.543], [13.823, 2.636, 2.624], [5.244, 7.518, 13.251], [8.961, 10.739, 6.019], [2.071, 0.648, 0.423], [11.08, 1.596, 11.436], [9.809, 2.666, 13.938], [0.555, 7.942, 0.175], [4.774, 4.522, 10.997], [4.87, 12.14, 10.568], [5.101, 5.97, 5.92], [9.571, 1.615, 8.346], [0.254, 4.052, 4.545]], "Se": [[9.365, 11.607, 8.192], [0.009, 6.299, 3.85], [12.535, 9.177, 4.883], [11.065, 0.631, 13.594], [7.177, 13.68, 2.831], [6.154, 7.159, 7.693], [1.547, 6.013, 13.359], [12.544, 7.415, 0.927], [10.147, 12.108, 4.481], [2.12, 8.447, 1.903], [3.985, 11.451, 2.972], [9.272, 0.488, 10.377], [14.14, 3.181, 6.736], [7.408, 2.006, 7.439], [5.634, 0.114, 9.9], [12.193, 11.219, 1.457], [1.118, 8.929, 9.64], [1.264, 1.772, 12.694], [4.435, 0.321, 0.129], [7.758, 5.646, 0.489], [12.309, 0.906, 3.234], [9.516, 8.398, 6.055], [11.918, 7.39, 10.995], [11.033, 0.632, 6.739], [0.388, 12.808, 4.649], [0.31, 12.558, 8.484], [0.221, 4.857, 10.399], [2.673, 12.156, 11.466], [5.013, 11.045, 8.455], [7.071, 4.61, 10.901], [13.597, 6.937, 7.253], [4.194, 9.192, 11.866], [9.426, 8.631, 2.72], [6.691, 10.54, 5.354], [0.98, 12.932, 1.192], [3.511, 2.893, 9.804], [6.364, 6.81, 4.089], [5.188, 3.51, 2.473], [4.918, 3.597, 5.825], [12.891, 3.814, 0.819], [10.515, 3.837, 11.989], [4.247, 4.018, 13.404], [2.284, 9.945, 6.189], [10.987, 4.139, 4.818], [2.827, 6.526, 6.088], [3.314, 13.986, 6.562], [7.564, 1.836, 13.882], [8.736, 11.417, 0.28], [1.955, 2.315, 2.163], [0.581, 9.727, 12.774], [3.615, 6.401, 10.168], [10.657, 3.735, 8.569], [13.051, 1.435, 10.144], [5.673, 9.031, 1.057], [11.858, 11.254, 10.529]]}}, "run_times": ["melt and quench on a learned NEP in LAMMPS, and an anneal on PET-MAD-S 1.6, 6 runs (96 to 104 atoms): 1,084 to 1,409 s each on 4 vCPUs (AMD EPYC).", "r²SCAN+rVV10 relaxation in VASP, 6 runs (96 to 104 atoms): 362 to 4,520 s each on 16 vCPUs (AMD EPYC).", "r²SCAN response to a field in VASP, 4 runs (96 to 104 atoms): 1,426 to 3,274 s each on 16 vCPUs (AMD EPYC, Intel Xeon).", "r²SCAN+rVV10 force constants in VASP, 4 runs (96 to 104 atoms): 487 to 794 s each on 16 vCPUs (AMD EPYC, Intel Xeon).", "r²SCAN+rVV10 elastic constants in VASP, 6 runs (96 to 104 atoms): 646 to 1,366 s each on 16 vCPUs (AMD EPYC).", "HSE06 levels in VASP, 4 runs (96 to 104 atoms): 152 to 299 s each on 16 vCPUs (AMD EPYC, Intel Xeon).", "r²SCAN optical spectrum in VASP, 4 runs (96 to 104 atoms): 411 to 977 s each on 16 vCPUs (AMD EPYC, Intel Xeon)."]}